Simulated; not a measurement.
{"formula": "RhIrIn2", "space_group": "P4/mmm", "property": "Mössbauer parameters", "of": {"nucleus": "193Ir"}, "method": {"name": "r²SCAN", "program": "our DFT code", "known_error": "These runs use's own PAW data, which differ from the ground state's."}, "notes": ["Spin–orbit coupling is left out, which can move the gradients at and beside Ir and In. In our tests it moved some heavy elements' by next to nothing, and Bi's in Bi₂Se₃ by over half."], "values": {"sites": {"Ir": {"isomer_shift_mm_per_s": -1.54, "quadrupole_splitting_mm_per_s": -0.32, "Vzz_1e21_V_per_m2": -2.07, "asymmetry": 0, "Vzz_axis": "along c"}}}, "structure": {"cell": {"a": 4.588, "c": 3.156}, "sites": [["Rh", "1a", 0, 0, 0], ["Ir", "1c", 0.5, 0.5, 0], ["In", "2e", 0, 0.5, 0.5]], "relaxed_in": "r²SCAN", "starting_structure": "a calculated one from the Alexandria database"}, "ground_state": {"method": "r²SCAN", "program": "our DFT code", "energy_above_hull_meV_per_atom": 52, "magnetic_order": "none"}, "repeats": [{"of": "a Mössbauer calculation", "report": ["Mössbauer parameters of ¹⁹³Ir, by VASP in r²SCAN, for the crystal at rest and without moments. Every atom is held where it was in our DFT code's calculation of the quadrupole splitting.", "Ir: quadrupole splitting −0.56 mm/s, from Vzz = −3.60 along c and η = 0.", "Vzz is in 10²¹ V/m², and the splitting is for Q = +751 mb.", "Spin–orbit coupling is left out, which can move the gradients at and beside Ir and In.", "By ABINIT in r²SCAN, with every atom held where it was in our DFT code's calculation, the isomer shift of ¹⁹³Ir is −1.45 mm/s at Ir. ABINIT freezes the core electrons, so it has a straight-line calibration of its own, which misses 7 measured sites by 0.18 mm/s on average.", "ABINIT's shift is for our DFT code's structure, and comes from a line of its own, fitted to nearly the same measured crystals. The number of sites follows from the structure, which the repeat holds, so it isn't checked.", "In our repeats of about 150 crystals, VASP's gradients of over 10²¹ V/m² at Os to Hg differed in size from those of our DFT code by a median 19%, and were the larger four times in five."]}], "notes_on_the_results": {"notes": ["The parameters are for atoms at rest. Velocities are for the γ ray of 73 keV. The splitting has the sign of eQVzz, for the ground level's tabulated quadrupole moment Q of +751 mb (Stone, IAEA, INDC(NDS)-0833, 2021).", "By Löwdin's projections in our DFT code, Ir's d orbitals hold 8.26 electrons, and dxy + dx²−y² − (dxz + dyz)/2 − dz² is +0.02, with z along the axis of Vzz. These counts move charge from anions to cations, so they compare only between sites with like neighbours, and to about 0.03 electron. A positive imbalance makes Vzz more positive, but uneven p orbitals, which aren't counted, often outweigh it.", "The isomer shift is against Ir metal, from the density at the nucleus by a straight line that is fitted to the measured shifts of 7 sites. So few sites make the known error itself unsure, and five of them are complex ions, which we calculated in salts of our own choice."]}, "run_times": {"this_property": ["Our DFT code, r²SCAN single point with electric field gradients (4 atoms, 14,450 k-points): 92 s on 4 vCPUs (Intel Xeon).", "Our DFT code, r²SCAN single point with electric field gradients on a coarser k-mesh as a check (4 atoms, 5,746 k-points): 22 s on 4 vCPUs (Intel Xeon).", "Our DFT code, r²SCAN single point (4 atoms, 3,000 k-points): 35 s on 4 vCPUs (Intel Xeon).", "Together these used 9.9 vCPU-minutes."]}}